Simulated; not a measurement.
{"formula": "SrInF5", "space_group": "C2/c", "property": "lattice thermal conductivity", "of": {"temperature_K": 300}, "method": {"name": "the phonons' Boltzmann equation with three-phonon, four-phonon and isotope scattering, and wave-like tunnelling between branches, on forces from r²SCAN", "program": "The DFT code, phono3py 4.13 and FourPhonon 1.3, with our own scripts for the force constants", "known_error": "In our test of r²SCAN near 300 K on 7 crystals with such strongly damped phonons, it was typically a factor of 1.4 from the measured value, and mostly too low."}, "notes": ["The crystal is taken as perfectly ordered, and any mixing of its elements on one kind of site, as in a solid solution, would usually lower the conductivity, and greatly if their masses differ widely.", "The conductivity is a mean over directions, for the perfect lattice as it is at 0 K, whether or not that survives to this temperature.", "The force constants were fitted to the forces in 100 randomly displaced supercells, with Born charges found by perturbation theory with r²SCAN.", "The strongest bonds set the cubic forces' share, which says little of a loosely held atom.", "The carriers' medians are weighted by the heat that each mode carries, and that of the free path needn't be the product of the other two. These medians follow whichever modes still carry the heat, so more scattering can raise them.", "Branches are counted from the lowest at each wavevector.", "The phonons' mesh has 594 wavevectors, and a listed mode's share of the heat is that of all its equivalent wavevectors together. The modes nearest Γ also stand for the longer waves that the mesh misses, so their shares, and those of the lowest frequencies, depend on the mesh. The four-phonon rates are sampled at random, so the lifetime and share of a mode that is scattered mostly that way can be far off.", "Tunnelling between branches is in the conductivity, and is left out of the shares of the heat and of the medians.", "An element's sites are numbered in the order in which the structure lists them.", "Wavevectors q are in the reciprocal axes of the conventional cell. After ≡ comes the shortest equivalent one.", "The remaining notes are on the crystal's structure and ground state.", "The gap of a halide in r²SCAN is typically 25 to 35% too narrow, by our tests."], "caution": "Some of these results are doubtful; see the notes after them.", "structure": {"cell": {"a": 4.264, "b": 15.231, "c": 5.497, "beta": 92.7}, "sites": [["Sr", "4e", 0, 0.1726, 0.25], ["In", "4e", 0, 0.4244, 0.25], ["F", "4e", 0, 0.8763, 0.25], ["F", "8f", 0.0095, 0.3139, 0.0044], ["F", "8f", 0.2346, 0.4658, 0.5988]], "relaxed_in": "r²SCAN", "starting_structure": "a calculated one, made by putting other elements into a structure from the Materials Project or the Crystallography Open Database and relaxing it with the learned potential PET-OMat"}, "values": {"conductivity_W_per_m_K": 2.3, "conductivity_by_axis_W_per_m_K": {"a": 2.5, "b": 1.8, "c": 2.5}, "principal_conductivities_W_per_m_K": [1.8, 2.2, 2.9], "isotopically_pure_conductivity_W_per_m_K": 2.3, "conductivity_in_100_nm_grains_W_per_m_K": 2.0, "conductivity_by_axis_within_one_100_nm_grain_W_per_m_K": {"a": 2.3, "b": 1.5, "c": 2.1}, "frequency_below_which_heat_is_carried_in_100_nm_grains_cm-1": {"50%": 69, "90%": 237}, "percent_of_heat_by_the_lowest_three_branches_in_100_nm_grains": 60, "lattice_thermal_diffusivity_mm2_per_s": 0.8, "isochoric_heat_capacity_MJ_per_m3_K": 2.83, "heat_carriers": {"median_free_path_nm": 7.9, "median_speed_km_per_s": 2.6, "median_lifetime_ps": 2.8, "percent_of_heat_capacity_that_carries_half_the_heat": 1.1}, "frequency_below_which_heat_is_carried_cm-1": {"50%": 58, "90%": 212}, "percent_of_heat_by_frequency_cm-1": {"0 to 50": 42, "50 to 100": 30, "100 to 150": 13, "150 to 200": 5, "200 to 250": 3, "250 to 300": 3, "over 300": 5}, "percent_of_heat_by_branch": {"1": 20, "2": 28, "3": 18, "4": 5, "5": 4, "6": 3, "7 to 42": 23}, "modes_that_carry_the_most_heat": [{"branch": 3, "at": "q = (0, 0, 1/9)", "equivalent_wavevectors": 2, "frequency_cm-1": 32, "speed_km_per_s": 4.7, "lifetime_ps": 16, "percent_of_heat": 2.7}, {"branch": 2, "at": "q = (0, 1/3, 1/9)", "equivalent_wavevectors": 4, "frequency_cm-1": 28, "speed_km_per_s": 3.4, "lifetime_ps": 13, "percent_of_heat": 2.1}, {"branch": 2, "at": "q = (0, 0, 1/9)", "equivalent_wavevectors": 2, "frequency_cm-1": 23, "speed_km_per_s": 3.4, "lifetime_ps": 22, "percent_of_heat": 2.0}, {"branch": 3, "at": "q = (0, 1/3, 0)", "equivalent_wavevectors": 2, "frequency_cm-1": 39, "speed_km_per_s": 5.2, "lifetime_ps": 8.0, "percent_of_heat": 1.9}, {"branch": 3, "at": "q = (1/11, 0, 0)", "equivalent_wavevectors": 2, "frequency_cm-1": 37, "speed_km_per_s": 5.1, "lifetime_ps": 8.6, "percent_of_heat": 1.9}, {"branch": 1, "at": "q = (0, 1/3, 1/9)", "equivalent_wavevectors": 4, "frequency_cm-1": 26, "speed_km_per_s": 2.6, "lifetime_ps": 20, "percent_of_heat": 1.9}, {"branch": 2, "at": "q = (0, 1/3, 0)", "equivalent_wavevectors": 2, "frequency_cm-1": 21, "speed_km_per_s": 2.8, "lifetime_ps": 27, "percent_of_heat": 1.9}, {"branch": 1, "at": "q = (1/11, 0, 0)", "equivalent_wavevectors": 2, "frequency_cm-1": 17, "speed_km_per_s": 2.6, "lifetime_ps": 33, "percent_of_heat": 1.8}], "heat_capacity_weighted_anharmonic_linewidth_percent_of_frequency": 4.7, "cubic_forces_at_classical_thermal_displacements_percent_of_harmonic": 19, "four_phonon_percent_of_heat_carrying_phonons_scattering": 16, "tunnelling_percent_of_conductivity": 23}, "ground_state": {"method": "r²SCAN", "program": "dft", "energy_above_hull_meV_per_atom": 0, "magnetic_order": "none"}, "notes_on_the_results": {"notes": ["The direction of the lowest principal value lies along b.", "The conductivity would be 19% higher without four-phonon scattering, and unchanged in the relaxation-time approximation.", "Our own correction for the longest sound waves, which phono3py's mesh samples poorly, gives 10% of the conductivity.", "The grains' walls are taken to scatter every phonon. The conductivity in grains includes 0.53 W/(m K) of tunnelling, which was calculated again with the walls' scattering added to the modes' widths. The values by axis within one grain include tunnelling.", "Tunnelling isn't calculated again for the mean values without four-phonon scattering and with one isotope of each element, but is held at 0.53 W/(m K).", "By the fitted force constants, the lowest optical mode at Γ is 64 cm⁻¹, with 44% of its kinetic energy on Sr, 43% on F (18% on F3 and 14% on F1) and 13% on In; and the lowest mode of the waves that double the cell, at the zone-boundary point q = (1, 0, 0) ≡ (0, 1, 0), is 34 cm⁻¹, with 57% of its kinetic energy on Sr, 32% on F (22% on F2) and 11% on In. Under 40 cm⁻¹ the fit can be off by tens of cm⁻¹, and can hide a weak instability. A mode can be low because its atoms are heavy, so these shares needn't show which atom is held most loosely.", "At 300 K its phonons are strongly damped. Heat then also shifts their frequencies, which is left out, and can change the value by a third or more.", "A separate calculation of its harmonic spectrum, by frozen waves, found no imaginary mode at its own wavevectors."]}, "run_times": {"this_property": ["Drawing of randomly displaced supercells: 2 s on 4 vCPUs (AMD EPYC).", "r²SCAN single point, 30 runs: from 15 s (42 atoms, 6 k-points) to 34 s (56 atoms, 6 k-points) on 4 vCPUs (Intel Xeon), summing to 12 min.", "r²SCAN single point, 74 runs: from 6 s (56 atoms, 2×2×2 k-mesh) to 30 s (70 atoms, 2×2×2 k-mesh) on 16 vCPUs, summing to 13 min.", "r²SCAN DFPT permittivity and Born charges with their ground state (14 atoms, 60 k-points, further k-points of its own for the field's response): 47 s on 4 vCPUs (Intel Xeon Platinum 8124M).", "phono3py and FourPhonon, phonon Boltzmann transport with three-phonon scattering and randomly sampled four-phonon processes, after a fit of force constants to given forces (14 atoms, 594 three-phonon q-points): 6.9 min on 16 vCPUs (AMD EPYC).", "Together these used 6.1 vCPU-hours."]}}